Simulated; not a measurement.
{"formula": "La2BiN", "space_group": "P4/nmm", "property": "vacancy", "of": {"defect": "N vacancy", "charge": 0}, "method": {"name": "r²SCAN+rVV10 supercell, relaxed in a fixed cell", "program": "dft", "known_error": "In 25 pure metals the vacancy's energy was 0.3 eV from the measured one on average and up to 1.1 eV off; no alloy or metallic compound was checked, and of magnetic compounds only two oxides, whose O vacancies were 0.3 and 0.9 eV too high."}, "notes": ["The values leave out spin–orbit coupling."], "caution": "The crystal's structure or ground state is in some doubt; see the notes after the results.", "structure": {"origin_choice": 2, "cell": {"a": 4.81, "c": 9.498}, "sites": [["La", "2a", 0.75, 0.25, 0], ["La", "2c", 0.25, 0.25, 0.3269], ["Bi", "2c", 0.25, 0.25, 0.6995], ["N", "2c", 0.25, 0.25, 0.0884]], "relaxed_in": "r²SCAN+rVV10", "starting_structure": "a calculated one from the Materials Project"}, "values": {"formation_energy_with_its_atom_put_in_its_element_eV": null, "element_as": null, "change_of_net_moment_muB": null}, "ground_state": {"method": "r²SCAN+rVV10", "program": "dft", "energy_above_hull_meV_per_atom": 0, "magnetic_order": "none"}, "notes_on_the_results": {"notes": ["Its energy isn't settled. It seems to shift the Fermi level of so small a supercell, which can make its energy far too high. In a supercell of 48 atoms that repeats every 10.8 Å, the calculation gave 2.97 eV for the vacancy, against N₂ molecules. A lone vacancy's energy in this crystal may be very different, so nothing here counts as a value. A learned potential (PET-OMat) gave DFT its first guess.", "The remaining notes are on the crystal's structure and ground state.", "The ground state's bands, in r²SCAN+rVV10, touch or overlap only slightly, and that functional can close a real gap.", "Spin–orbit coupling takes the ground state's density of states at the Fermi level from 0.06 to 0.10 per eV per atom."]}, "run_times": {"this_property": ["The learned potential PET-OMat, relaxations of a supercell with a vacancy (47 atoms, 1 defect position): 22 s on 16 vCPUs (Intel Xeon).", "r²SCAN+rVV10 relaxation in a fixed cell, 2 runs (18 k-points): 42 s (48 atoms, 4 steps) and 75 s (47 atoms, 5 steps) on 16 vCPUs (AMD EPYC).", "r²SCAN+rVV10 single point, 3 runs: from 16 s (8 atoms, 810 k-points) to 3.5 min (47 atoms, 135 k-points) on 16 vCPUs (AMD EPYC), summing to 4.4 min.", "r²SCAN+rVV10 single point (8 atoms, 108 k-points): 10 s on 4 vCPUs (AMD EPYC).", "Together these used 1.8 vCPU-hours.", "Its runs, timed or not, include those on the perfect crystal, but not any shared ones behind its element's energy."]}}